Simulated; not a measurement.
{"formula": "CaRuZn", "space_group": "Imma", "property": "surface energy and work function", "of": {"face": "(0 1 1)", "termination": "half a plane of Zn, with Ca at 0.59 Å beneath it as cut"}, "method": {"name": "r²SCAN on a slab", "program": "dft", "known_error": "In our r²SCAN tests, work functions were 0.2 eV too low on average and up to 0.7 (37 faces of 16 crystals), and five elements' mean surface energies within 21% of measurement; compounds' are untested."}, "notes": ["The surface stress is rough: in our test on one face of a metal, it went from 0.8 to 1.9 N/m with the mesh and the thickness.", "The cut leaves half of one plane on each side, and a face that ends in a whole plane can have very different values.", "The cut breaks 20.6 Ca–Zn (3.05 to 3.24 Å), 16.5 Ca–Ru (3.18 Å), 12.4 Ca–Ca (3.26 to 3.29 Å), 8.2 Ru–Zn (2.68 Å) and 4.1 Zn–Zn (2.73 Å) bonds per nm², for the two new faces together.", "The slab is bare and stoichiometric. A learned potential (PET-OMat) chose its cut and starting positions, from which r²SCAN relaxed it. A reconstruction may have been missed, and no other thickness was tried."], "structure": {"cell": {"a": 5.154, "b": 5.453, "c": 7.675}, "sites": [["Ca", "4e", 0, 0.25, 0.617], ["Ru", "4c", 0.25, 0.25, 0.25], ["Zn", "4a", 0, 0, 0]], "relaxed_in": "r²SCAN", "starting_structure": "a calculated one from the Alexandria database", "slab": {"atoms": 36, "thickness_A": 13.3, "surface_cell": {"a": 5.15, "b": 9.42, "gamma": 90.0}}}, "values": {"surface_energy_J_per_m2": 1.0, "work_function_eV": 2.74, "tensile_surface_stress_averaged_over_directions_N_per_m": 2.7, "outer_atoms_move_out_from_slab_middle_A": {"Zn": -0.15}}, "ground_state": {"method": "r²SCAN", "program": "dft", "energy_above_hull_meV_per_atom": 0, "magnetic_order": "none"}, "notes_on_the_results": {"notes": ["Another cut of this face gives 1.04 J/m², as the mean of its two sides."]}, "run_times": {"this_property": ["The learned potential PET-OMat, first guess at the structure, which DFT may not use (6 atoms): 7 s on 4 vCPUs (AMD EPYC).", "The learned potential PET-OMat, screening and relaxations of candidate slabs, 3 runs (at most 112 atoms): from 32 s (1 face) to 3.7 min (12 faces) on 16 vCPUs (Intel Xeon), summing to 4.8 min.", "r²SCAN relaxation in a fixed cell, 6 runs (cell with vacuum): from 25 s (18 atoms, 49 k-points, 5 steps) to 81 s (48 atoms, 28 k-points, 7 steps) on 16 vCPUs, summing to 4.9 min.", "r²SCAN single point, 11 runs: from 15 s (6 atoms, 1,936 k-points) to 79 s (48 atoms, 60 k-points, cell with vacuum) on 16 vCPUs, summing to 8.1 min.", "r²SCAN single point (6 atoms, 1,815 k-points): 50 s on 4 vCPUs (AMD EPYC).", "Together these used 4.8 vCPU-hours.", "These runs were for 6 cuts of its faces together."]}}